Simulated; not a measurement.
{"material": "amorphous Hf₄₉Sc₃₅La₁₆ oxide", "nominal_atomic_percent": {"Hf": 17.85, "La": 5.83, "O": 63.57, "Sc": 12.75}, "how_its_cells_were_made": "The learned potential PET-MAD-S 1.6 cooled 6 melts of about 100 atoms (starting temperature 4200 to 4500 K) at 92 to 98 K/ps, with its pressure corrected to DFT's, to 45% of their starting temperature, and then to 300 K in a few ps. VASP, in r²SCAN+rVV10 without spin, then relaxed each glass's atoms and volume at 0 K. Springs kept the hot anions from pairing. So fast a quench leaves more disorder than a real glass has, and the composition may really crystallise or unmix.", "cell": "Number 6 of 6. One cell's values scatter about the glass's.", "atoms_in_the_cell": {"Hf": 18, "La": 6, "O": 66, "Sc": 14}, "structure": {"method": "A learned potential's quench, last relaxed in r²SCAN+rVV10 by our DFT code.", "cubic_cell_side_angstrom": 11.095, "positions_angstrom": {"Hf": [[0.83, 8.8, 6.18], [3.43, 8.44, 1.41], [0.71, 10.32, 2.98], [2.38, 5.83, 10.04], [8.42, 7.68, 9.88], [4.4, 6.63, 6.72], [10.36, 10.35, 9.33], [8.41, 2.53, 3.89], [10.44, 5.56, 4.33], [3.91, 3.32, 7.38], [8.02, 7.36, 3.09], [8.93, 10.35, 1.29], [0.07, 2.29, 2.32], [8.04, 5.37, 6.47], [6.02, 10.36, 3.72], [10.39, 4.44, 10.31], [5.59, 4.92, 4.29], [2.51, 4.75, 2.11]], "La": [[0.05, 7.42, 1.06], [5.52, 1.96, 1.92], [2.83, 1.71, 4.67], [0.85, 4.62, 7.23], [5.58, 0.37, 9.23], [7.77, 8.79, 6.5]], "O": [[5.35, 5.57, 8.26], [8.47, 3.63, 10.09], [1.25, 5.39, 3.68], [4.5, 4.26, 2.69], [2.95, 8.14, 6.18], [2.75, 6.83, 2.36], [9.9, 8.99, 10.88], [10.57, 3.37, 8.62], [9.19, 1.81, 5.76], [7.63, 3.77, 7.55], [10.67, 0.71, 7.93], [6.58, 1.29, 11.01], [6.84, 1.2, 4.16], [6.26, 6.18, 5.83], [2.08, 2.46, 6.9], [7.46, 4.08, 4.74], [0.54, 6.84, 5.64], [8.15, 6.74, 8.0], [10.4, 3.01, 0.64], [10.24, 9.75, 5.68], [5.01, 8.95, 2.6], [7.49, 8.99, 4.1], [1.84, 9.58, 1.53], [4.92, 3.27, 5.52], [7.9, 8.35, 1.26], [6.98, 10.71, 1.89], [9.27, 0.39, 10.72], [3.21, 1.4, 9.58], [10.19, 9.34, 2.48], [6.86, 6.25, 10.37], [6.56, 6.06, 2.77], [0.59, 5.75, 9.19], [9.4, 1.03, 2.41], [5.29, 2.87, 8.78], [7.32, 0.96, 7.7], [1.8, 10.74, 6.27], [4.18, 10.14, 0.2], [0.58, 8.84, 8.18], [4.14, 6.28, 4.65], [1.27, 10.67, 9.86], [2.1, 7.71, 10.92], [1.85, 3.03, 2.89], [4.32, 1.08, 6.87], [3.36, 7.14, 8.77], [3.1, 5.05, 6.64], [5.89, 10.37, 5.76], [8.75, 6.77, 4.98], [5.4, 8.35, 7.41], [5.82, 3.86, 0.06], [1.07, 5.1, 0.6], [8.95, 9.21, 8.48], [3.49, 10.14, 8.41], [6.68, 8.96, 9.92], [1.51, 8.89, 4.11], [9.75, 6.43, 2.65], [0.94, 0.7, 1.5], [10.15, 3.61, 3.58], [2.82, 4.1, 9.05], [9.6, 6.27, 10.72], [4.28, 0.39, 3.6], [3.63, 5.05, 0.35], [4.87, 7.49, 0.3], [3.47, 2.07, 0.93], [7.6, 2.99, 2.1], [9.91, 4.68, 6.08], [0.57, 0.94, 4.11]], "Sc": [[8.39, 2.23, 0.38], [6.19, 1.4, 6.12], [6.07, 9.22, 0.73], [10.73, 0.54, 5.91], [4.0, 3.16, 10.43], [2.05, 0.68, 8.13], [5.42, 7.37, 9.34], [6.69, 4.37, 9.33], [2.31, 6.99, 4.39], [8.97, 2.29, 7.79], [2.24, 8.86, 9.26], [2.55, 0.38, 0.26], [4.05, 9.86, 6.57], [5.62, 5.59, 0.95]]}}, "density": {"method": "The volume that VASP's r²SCAN+rVV10 gave after the learned potential's quench.", "known_error": "It was 4% from the measured density (root mean square) in 45 oxide glasses and dense films.", "g_per_cm3": 6.97}, "thermal_conductivity": {"method": "Calculated by the harmonic theory of Allen and Feldman, in r²SCAN+rVV10 without spin, by our plane-wave PAW DFT code. That relaxed the cell's atoms again at its volume, to 0.003 eV/Å, and found its force constants by perturbation theory, at 500 eV and Γ. They were interpolated to 4×4×4 wavevectors, with the long-ranged forces of the Born charges. A mode's diffusivity sums its couplings to the others by the heat flux, and we gave that sum's delta function a Gaussian's standard deviation of 1.1 meV, which is four spacings of the lower half of the modes. The modes have Bose–Einstein statistics, and the structure is frozen at every temperature. Anharmonicity, the long free paths of sound waves, any electrons' heat and a film's interfaces are left out.", "known_error": "It usually reads low, and it failed its check on films. For about 55 bulk oxide glasses at room temperature, it gave a median 0.8 of the measured value, and 0.65 to 1.1 for eight in ten. About a quarter of those were measured as diffusivities, which we multiplied by our own heat capacities. For 19 oxide and nitride films the median was 0.8 too, but that range was 0.5 to 1.6, and it predicted the changes between one laboratory's films no better than assuming none. In–Zn and In–Ga–Zn oxides read 0.45 to 0.75, and no oxide of Hf or Zr could be checked. Other temperatures are nearly unchecked, and the cold values can be much lower still, as Si₃N₄'s was at 100 K.", "at_300_k_w_per_m_k": 0.839, "along_x_y_and_z_at_300_k_w_per_m_k": [0.833, 0.812, 0.872], "by_temperature_w_per_m_k": {"100 K": 0.418, "150 K": 0.582, "200 K": 0.7, "250 K": 0.782, "300 K": 0.839, "400 K": 0.909, "500 K": 0.946, "600 K": 0.968}}, "dielectric_response": {"method": "Perturbation theory in r²SCAN+rVV10 by our DFT code, on a shifted 2×2×2 mesh, with the ions' part from the harmonic modes at Γ. One soft mode can dominate that part in a cell.", "known_error": "These weren't themselves checked against measurements. In 356 oxide cells both constants were a median 2% above those of a method in VASP, whose static constant erred by about 25% against measured oxides. That one was 1.6 to 1.8 times too high for five of nine films with much La or Zr, and only 0.4 to 0.6 of the four highest measured constants, those of Nb₂O₅, SrTa₂O₆, LaLuO₃ and a bismuth borate.", "electronic_dielectric_constant": 4.28, "static_dielectric_constant": 21.6, "mean_born_charges_e": {"Hf": 4.98, "La": 4.21, "O": -2.52, "Sc": 3.67}}, "run_times": ["r²SCAN+rVV10 relaxation, perturbation theory with a field and Allen–Feldman sums in our DFT code (104 atoms): 819 s on 16 vCPUs (AMD EPYC)."]}